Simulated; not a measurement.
{"formula": "Rb2O2H2SeCl4", "space_group": "Cmc2_1", "property": "infrared spectrum", "method": {"name": "r²SCAN, from the harmonic vibrations at Γ and the Born charges", "program": "dft", "known_error": "In our tests of r²SCAN on 200 measured infrared and Raman lines of 41 crystals, half of the frequencies were within 1.6% and nine in ten within 7%, soft ones worst, but no intensity was compared with a measurement."}, "notes": ["By symmetry, the optical modes are 13A2, seen in Raman spectra alone; and 19A1 + 12B1 + 19B2, seen in both Raman and infrared spectra.", "Only a few kinds of bond are examined in naming a mode's motion, so it may also stretch others.", "The lines are at their harmonic, transverse frequencies. Stability away from Γ wasn't calculated. Intensities are areas, averaged over directions and for a mole of the formula as it's written. A relative one has the largest as 100, and is null where symmetry forbids the line. Brackets give the direction of the field that is absorbed. Only the main shares of the kinetic energy are given.", "Harmonic stretches of bonds to H lie several per cent above the real ones.", "The remaining notes are on the crystal's structure and ground state.", "The gap in r²SCAN is typically 20 to 30% too narrow, by our tests."], "values": {"infrared_active_lines": 50, "strongest_line_cm-1": 181, "its_intensity_km_per_mol": 672, "total_intensity_km_per_mol": 3776, "highest_polar_longitudinal_frequency_cm-1": 3803, "lines": [{"frequency_cm-1": 36, "symmetry": "A2", "relative_intensity": null, "raman_active": true, "kinetic_energy": "Rb 74%, Cl 21%"}, {"frequency_cm-1": 47, "symmetry": "A1 (∥ c)", "relative_intensity": 0, "raman_active": true, "kinetic_energy": "Cl 52%, Se 19%"}, {"frequency_cm-1": 48, "symmetry": "A2", "relative_intensity": null, "raman_active": true, "kinetic_energy": "Cl 60%, Se 28%"}, {"frequency_cm-1": 51, "symmetry": "A2", "relative_intensity": null, "raman_active": true, "kinetic_energy": "Rb 76%, Cl 18%"}, {"frequency_cm-1": 53, "symmetry": "B1 (∥ a)", "relative_intensity": 2, "raman_active": true, "kinetic_energy": "Rb 69%"}, {"frequency_cm-1": 55, "symmetry": "B2 (∥ b)", "relative_intensity": 2, "raman_active": true, "kinetic_energy": "Rb 90%"}, {"frequency_cm-1": 56, "symmetry": "B1 (∥ a)", "relative_intensity": 0, "raman_active": true, "kinetic_energy": "Cl 57%, Rb 42%"}, {"frequency_cm-1": 56, "symmetry": "A1 (∥ c)", "relative_intensity": 0, "raman_active": true, "kinetic_energy": "Rb 76%"}, {"frequency_cm-1": 61, "symmetry": "A2", "relative_intensity": null, "raman_active": true, "kinetic_energy": "Rb 68%, Cl 31%"}, {"frequency_cm-1": 63, "symmetry": "A1 (∥ c)", "relative_intensity": 0, "raman_active": true, "kinetic_energy": "Rb 90%"}, {"frequency_cm-1": 66, "symmetry": "A2", "relative_intensity": null, "raman_active": true, "kinetic_energy": "Cl 70%, Rb 30%"}, {"frequency_cm-1": 68, "symmetry": "B1 (∥ a)", "relative_intensity": 12, "raman_active": true, "kinetic_energy": "Rb 68%, Cl 25%"}, {"frequency_cm-1": 70, "symmetry": "B2 (∥ b)", "relative_intensity": 3, "raman_active": true, "kinetic_energy": "Cl 73%, Rb 17%"}, {"frequency_cm-1": 74, "symmetry": "B2 (∥ b)", "relative_intensity": 10, "raman_active": true, "kinetic_energy": "Rb 47%, Cl 31%"}, {"frequency_cm-1": 74, "symmetry": "B1 (∥ a)", "relative_intensity": 7, "raman_active": true, "kinetic_energy": "Rb 53%, Cl 45%"}, {"frequency_cm-1": 78, "symmetry": "A1 (∥ c)", "relative_intensity": 5, "raman_active": true, "kinetic_energy": "Rb 54%, Cl 25%"}, {"frequency_cm-1": 83, "symmetry": "B2 (∥ b)", "relative_intensity": 0, "raman_active": true, "kinetic_energy": "Cl 38%, Se 36%, Rb 19%"}, {"frequency_cm-1": 87, "symmetry": "B1 (∥ a)", "relative_intensity": 0, "raman_active": true, "kinetic_energy": "Cl 79%"}, {"frequency_cm-1": 89, "symmetry": "A1 (∥ c)", "relative_intensity": 0, "raman_active": true, "kinetic_energy": "Cl 79%"}, {"frequency_cm-1": 90, "symmetry": "A2", "relative_intensity": null, "raman_active": true, "kinetic_energy": "Cl 47%, Rb 37%"}, {"frequency_cm-1": 92, "symmetry": "B2 (∥ b)", "relative_intensity": 1, "raman_active": true, "kinetic_energy": "Rb 68%, Cl 20%"}, {"frequency_cm-1": 102, "symmetry": "A1 (∥ c)", "relative_intensity": 0, "raman_active": true, "kinetic_energy": "Cl 90%"}, {"frequency_cm-1": 110, "symmetry": "A1 (∥ c)", "relative_intensity": 2, "raman_active": true, "kinetic_energy": "O 56%, H 26%", "motion": "shifts H₂O groups"}, {"frequency_cm-1": 115, "symmetry": "B2 (∥ b)", "relative_intensity": 0, "raman_active": true, "kinetic_energy": "Cl 97%"}, {"frequency_cm-1": 118, "symmetry": "B1 (∥ a)", "relative_intensity": 1, "raman_active": true, "kinetic_energy": "Cl 57%, O 39%"}, {"frequency_cm-1": 121, "symmetry": "A2", "relative_intensity": null, "raman_active": true, "kinetic_energy": "Cl 83%"}, {"frequency_cm-1": 125, "symmetry": "A2", "relative_intensity": null, "raman_active": true, "kinetic_energy": "O 63%, Cl 20%", "motion": "shifts H₂O groups"}, {"frequency_cm-1": 126, "symmetry": "A1 (∥ c)", "relative_intensity": 0, "raman_active": true, "kinetic_energy": "Cl 59%, O 24%"}, {"frequency_cm-1": 127, "symmetry": "B2 (∥ b)", "relative_intensity": 0, "raman_active": true, "kinetic_energy": "O 81%", "motion": "shifts H₂O groups"}, {"frequency_cm-1": 129, "symmetry": "B1 (∥ a)", "relative_intensity": 1, "raman_active": true, "kinetic_energy": "O 49%, Cl 35%"}, {"frequency_cm-1": 134, "symmetry": "B2 (∥ b)", "relative_intensity": 4, "raman_active": true, "kinetic_energy": "Cl 59%, O 31%"}, {"frequency_cm-1": 140, "symmetry": "A1 (∥ c)", "relative_intensity": 0, "raman_active": true, "kinetic_energy": "O 43%, Cl 38%"}, {"frequency_cm-1": 141, "symmetry": "B2 (∥ b)", "relative_intensity": 2, "raman_active": true, "kinetic_energy": "O 48%, Cl 36%"}, {"frequency_cm-1": 147, "symmetry": "A1 (∥ c)", "relative_intensity": 6, "raman_active": true, "kinetic_energy": "Cl 49%, Se 39%"}, {"frequency_cm-1": 154, "symmetry": "B1 (∥ a)", "relative_intensity": 0, "raman_active": true, "kinetic_energy": "Cl 96%"}, {"frequency_cm-1": 159, "symmetry": "A2", "relative_intensity": null, "raman_active": true, "kinetic_energy": "Cl 97%"}, {"frequency_cm-1": 161, "symmetry": "B2 (∥ b)", "relative_intensity": 3, "raman_active": true, "kinetic_energy": "Cl 53%, Se 35%"}, {"frequency_cm-1": 164, "symmetry": "A1 (∥ c)", "relative_intensity": 0, "raman_active": true, "kinetic_energy": "Cl 34%, Se 31%, O 27%", "motion": "stretches Se–Cl"}, {"frequency_cm-1": 173, "symmetry": "A2", "relative_intensity": null, "raman_active": true, "kinetic_energy": "Se 45%, Cl 36%", "motion": "stretches Se–Cl"}, {"frequency_cm-1": 181, "symmetry": "B1 (∥ a)", "relative_intensity": 100, "raman_active": true, "kinetic_energy": "Cl 44%, Se 36%", "motion": "stretches Se–Cl"}, {"frequency_cm-1": 186, "symmetry": "B2 (∥ b)", "relative_intensity": 8, "raman_active": true, "kinetic_energy": "Cl 92%", "motion": "stretches Se–Cl"}, {"frequency_cm-1": 194, "symmetry": "A1 (∥ c)", "relative_intensity": 0, "raman_active": true, "kinetic_energy": "Cl 95%", "motion": "stretches Se–Cl"}, {"frequency_cm-1": 203, "symmetry": "B2 (∥ b)", "relative_intensity": 37, "raman_active": true, "kinetic_energy": "Cl 60%, Se 22%", "motion": "stretches Se–Cl"}, {"frequency_cm-1": 241, "symmetry": "B2 (∥ b)", "relative_intensity": 0, "raman_active": true, "kinetic_energy": "Cl 91%", "motion": "stretches Se–Cl"}, {"frequency_cm-1": 245, "symmetry": "A1 (∥ c)", "relative_intensity": 3, "raman_active": true, "kinetic_energy": "Cl 96%", "motion": "stretches Se–Cl"}, {"frequency_cm-1": 266, "symmetry": "A1 (∥ c)", "relative_intensity": 4, "raman_active": true, "kinetic_energy": "O 53%, H 28%, Cl 17%"}, {"frequency_cm-1": 284, "symmetry": "A2", "relative_intensity": null, "raman_active": true, "kinetic_energy": "O 73%", "motion": "turns SeO groups"}, {"frequency_cm-1": 288, "symmetry": "B1 (∥ a)", "relative_intensity": 39, "raman_active": true, "kinetic_energy": "O 70%", "motion": "turns SeO groups"}, {"frequency_cm-1": 295, "symmetry": "B2 (∥ b)", "relative_intensity": 30, "raman_active": true, "kinetic_energy": "O 62%, Se 25%", "motion": "turns SeO groups"}, {"frequency_cm-1": 300, "symmetry": "B2 (∥ b)", "relative_intensity": 0, "raman_active": true, "kinetic_energy": "H 83%", "motion": "turns H₂O groups"}, {"frequency_cm-1": 305, "symmetry": "A1 (∥ c)", "relative_intensity": 10, "raman_active": true, "kinetic_energy": "O 36%, H 33%, Se 23%"}, {"frequency_cm-1": 328, "symmetry": "B1 (∥ a)", "relative_intensity": 1, "raman_active": true, "kinetic_energy": "H 86%", "motion": "turns H₂O groups"}, {"frequency_cm-1": 351, "symmetry": "A2", "relative_intensity": null, "raman_active": true, "kinetic_energy": "H 79%", "motion": "turns H₂O groups"}, {"frequency_cm-1": 431, "symmetry": "A2", "relative_intensity": null, "raman_active": true, "kinetic_energy": "H 93%", "motion": "turns H₂O groups"}, {"frequency_cm-1": 447, "symmetry": "B1 (∥ a)", "relative_intensity": 44, "raman_active": true, "kinetic_energy": "H 87%", "motion": "turns H₂O groups"}, {"frequency_cm-1": 926, "symmetry": "A1 (∥ c)", "relative_intensity": 36, "raman_active": true, "kinetic_energy": "O 83%, Se 17%", "motion": "stretches Se–O"}, {"frequency_cm-1": 942, "symmetry": "B2 (∥ b)", "relative_intensity": 2, "raman_active": true, "kinetic_energy": "O 83%, Se 17%", "motion": "stretches Se–O"}, {"frequency_cm-1": 1618, "symmetry": "B2 (∥ b)", "relative_intensity": 69, "raman_active": true, "kinetic_energy": "H 92%", "motion": "bends H₂O groups"}, {"frequency_cm-1": 1628, "symmetry": "A1 (∥ c)", "relative_intensity": 0, "raman_active": true, "kinetic_energy": "H 92%", "motion": "bends H₂O groups"}, {"frequency_cm-1": 3688, "symmetry": "A1 (∥ c)", "relative_intensity": 14, "raman_active": true, "kinetic_energy": "H 96%", "motion": "stretches O–H"}, {"frequency_cm-1": 3689, "symmetry": "B2 (∥ b)", "relative_intensity": 65, "raman_active": true, "kinetic_energy": "H 96%", "motion": "stretches O–H symmetrically"}, {"frequency_cm-1": 3800, "symmetry": "A1 (∥ c)", "relative_intensity": 35, "raman_active": true, "kinetic_energy": "H 93%", "motion": "stretches O–H antisymmetrically"}, {"frequency_cm-1": 3803, "symmetry": "B2 (∥ b)", "relative_intensity": 2, "raman_active": true, "kinetic_energy": "H 93%", "motion": "stretches O–H antisymmetrically"}]}, "structure": {"cell": {"a": 10.445, "b": 9.981, "c": 9.229}, "sites": [["Rb", "8b", 0.2141, 0.2411, 0], ["O", "4a", 0, 0.04, 0.9975], ["O", "4a", 0, 0.4546, 0.9498], ["H", "4a", 0, 0.0035, 0.4041], ["H", "4a", 0, 0.0331, 0.5663], ["Se", "4a", 0, 0.4876, 0.7785], ["Cl", "4a", 0, 0.2421, 0.7017], ["Cl", "4a", 0, 0.2654, 0.2897], ["Cl", "8b", 0.2376, 0.4955, 0.7492]], "relaxed_in": "r²SCAN", "starting_structure": "a measured one from the Crystallography Open Database"}, "ground_state": {"method": "r²SCAN", "program": "dft", "energy_above_hull_meV_per_atom": 0, "magnetic_order": "none"}, "notes_on_the_results": {"notes": ["The Born charges, as means over directions and each element's atoms, are 1.23 for Rb, −1.08 for O, 0.56 for H, 3.52 for Se and −1.23 for Cl. A line's dipole needn't follow from the mean Born charges, since their principal values run from 0.88 to 1.54 for Rb, from −1.84 to −0.75 for O, from 2.06 to 4.26 for Se and from −2.49 to −0.62 for Cl."]}, "run_times": {"this_property": ["r²SCAN DFPT Γ-point phonons, permittivity and Born charges with their ground state (22 atoms, 32 k-points, further k-points of its own for the field's response): 2.4 min on 16 vCPUs (Intel Xeon)."]}}